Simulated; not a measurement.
{"material": "amorphous Si₇₅Al₂₅ oxynitride with 49% N", "family": "silicate glasses and oxynitrides", "design": {"base": "Si", "second": "Al", "second_percent": 25, "third": null, "third_percent": 0, "fourth": null, "fourth_percent": 0, "nitrogen": 49}, "nominal_atomic_percent": {"Al": 9.98, "N": 29.45, "O": 30.65, "Si": 29.93}, "method": "One cell of this glass, which learned potentials quenched from the melt and DFT then relaxed. One cell's values scatter about the glass's. Springs kept the hot anions from pairing. So fast a quench leaves more disorder than a real glass has, and the composition may really crystallise or unmix. VASP then calculated the cells in r²SCAN+rVV10 at one k-point, without spin. A learned potential proposes how the ions follow a strain or a field, and directions in which it slides are pinned. That can leave one cell's modulus a fifth too high. The moduli are Voigt's averages, an upper bound. Neighbours are counted within 1.32 times the cation's usual distance to its three nearest anions, and their means are over the cations. The mean bond length averages each kind of bond's median. The formation energy is from the elements' crystals and molecules, with no correction. The electrons' responses are plain r²SCAN's. The spectrum is of independent electrons on a finer mesh, with the empty bands raised by HSE06's shift. Tauc's line is fitted where α is 30,000 to 200,000 per cm, and no gap is given where it ends well below the cells' lowest transitions. The index is at 633 nm, from ε∞ in a finite field, with that spectrum's dispersion.", "check_against_measurements": {"summary": "Against measurements on dense films and bulk glasses of oxides and oxynitrides, this method's mean error, and its root-mean-square error in a change, were: density 1% low and 5% (45 cases); Young's modulus 18% low and 21% (29 cases); index 1% high and 3% (34 cases); dielectric constant κ 3% low and 37% (76 cases); Tauc gap 13% low and 23% (31 cases, and 1 with no value). Over amorphous materials of all sorts, they were 1% high and 2% for 50 bond lengths, and 1% high and 13% for 53 coordination numbers. No formation energy or thermal conductivity was compared.", "properties": {"density": {"bar": "met", "least_change_taken_as_resolved": "12%"}, "Young's modulus": {"bar": "missed, with an error in a change of 21% (23% among films), against a bar of 11% and 64% for predicting no change", "least_change_taken_as_resolved": "26%"}, "refractive index": {"bar": "missed, with an error in a change of 4.1% among films, against a bar of 3.5% and 19% for predicting no change", "least_change_taken_as_resolved": "7%"}, "dielectric constant κ": {"bar": "missed, with an error in a change of 37% (45% among films), against a bar of 15% and 90% for predicting no change", "least_change_taken_as_resolved": "45%"}, "Tauc gap": {"bar": "missed, with an error in a change of 23%, against a bar of 9% and 39% for predicting no change", "least_change_taken_as_resolved": "26%"}, "mean bond length": {"bar": "missed, with an error in a change of 2.7% among films, against a bar of 2% and 22% for predicting no change", "least_change_taken_as_resolved": "4%"}, "mean coordination number": {"bar": "missed, with an error in a change of 13% (15% among films), against a bar of 10% and 69% for predicting no change", "least_change_taken_as_resolved": "17%"}}}, "atoms_in_the_cell": {"Al": 10, "N": 30, "O": 30, "Si": 30}, "density_g_per_cm3": 2.864, "youngs_modulus_gpa": 180.268, "mean_coordination": 4.05, "mean_bond_length_angstrom": 1.727, "formation_energy_ev_per_atom": -1.976, "static_dielectric_constant": 7.073, "refractive_index": 1.802, "tauc_gap_ev": 5.073, "bulk_modulus_gpa": 115.941, "shear_modulus_gpa": 72.638, "electronic_dielectric_constant": 3.18, "hse06_gap_between_levels_at_gamma_ev": 4.805, "failures": [], "structure_from_the_learned_potential": {"cubic_cell_side_angstrom": 10.54, "positions_angstrom": {"Al": [[3.956, 0.071, 8.587], [0.279, 7.498, 2.699], [4.286, 9.094, 4.676], [3.285, 10.29, 1.696], [5.648, 8.843, 0.183], [0.304, 3.841, 6.841], [9.85, 8.502, 5.345], [2.192, 8.081, 7.047], [6.596, 0.239, 8.33], [7.93, 4.706, 10.357]], "N": [[8.245, 7.001, 7.867], [2.744, 1.372, 8.88], [4.74, 2.757, 0.532], [3.347, 8.779, 8.617], [0.294, 3.306, 2.493], [3.336, 2.649, 3.648], [1.415, 3.7, 8.355], [5.126, 0.447, 7.318], [3.614, 6.819, 7.029], [6.951, 8.841, 1.535], [9.16, 3.8, 9.392], [6.046, 5.548, 6.375], [9.2, 2.068, 4.25], [1.368, 0.789, 4.596], [0.828, 3.548, 5.08], [0.467, 4.954, 0.345], [2.785, 4.449, 1.637], [7.297, 0.997, 0.905], [5.457, 2.8, 5.541], [0.329, 8.061, 6.793], [5.74, 7.548, 9.394], [0.467, 2.026, 10.486], [4.514, 3.431, 8.071], [5.334, 0.064, 9.876], [2.001, 9.949, 0.24], [2.362, 6.992, 0.282], [0.557, 8.715, 3.96], [8.295, 7.351, 5.248], [8.098, 1.182, 8.884], [2.427, 1.532, 1.448]], "O": [[9.079, 4.927, 3.989], [0.935, 5.943, 2.879], [6.407, 4.477, 9.619], [10.439, 0.624, 2.373], [5.999, 8.103, 6.919], [7.304, 0.223, 3.561], [3.881, 5.113, 9.875], [0.204, 6.885, 9.038], [2.743, 9.186, 5.694], [4.995, 0.111, 4.696], [8.946, 7.362, 2.679], [7.195, 0.87, 6.047], [4.701, 7.444, 4.629], [6.729, 6.13, 3.469], [9.345, 10.281, 4.941], [10.463, 7.662, 0.964], [7.228, 3.294, 7.467], [4.935, 6.059, 1.519], [9.201, 9.663, 0.511], [4.06, 8.769, 0.9], [7.577, 9.383, 9.199], [5.116, 0.437, 1.925], [8.184, 7.089, 10.506], [3.085, 9.541, 3.3], [2.78, 2.355, 6.336], [10.126, 5.409, 6.864], [5.453, 3.926, 2.991], [9.696, 2.532, 7.103], [3.898, 4.947, 4.942], [7.445, 4.801, 1.456]], "Si": [[8.258, 6.352, 3.88], [6.769, 10.419, 2.119], [7.169, 6.92, 6.516], [8.118, 0.893, 4.773], [5.617, 1.282, 0.482], [2.837, 2.805, 7.926], [7.426, 7.696, 9.151], [4.714, 7.702, 8.019], [4.923, 3.905, 9.673], [2.832, 8.569, 10.306], [4.534, 6.231, 5.704], [3.514, 5.741, 0.756], [5.523, 1.087, 5.858], [8.597, 8.203, 1.157], [0.308, 3.63, 9.702], [6.134, 5.226, 2.273], [4.571, 3.596, 4.331], [0.709, 6.584, 10.503], [1.838, 9.686, 4.389], [9.999, 6.811, 7.589], [2.068, 2.387, 4.867], [8.264, 0.196, 10.241], [1.887, 1.03, 10.259], [5.824, 3.833, 6.915], [8.549, 2.691, 8.203], [1.115, 4.682, 1.913], [10.34, 0.77, 4.0], [10.028, 3.578, 4.025], [3.454, 2.892, 1.868], [0.635, 1.884, 1.643]]}}, "structure_relaxed_by_dft": {"cubic_cell_side_angstrom": 10.528, "positions_angstrom": {"Al": [[3.949, 0.073, 8.577], [0.277, 7.49, 2.7], [4.278, 9.087, 4.661], [3.274, 10.28, 1.689], [5.637, 8.839, 0.182], [0.306, 3.834, 6.842], [9.828, 8.501, 5.348], [2.187, 8.068, 7.044], [6.593, 0.228, 8.301], [7.934, 4.774, 10.34]], "N": [[8.241, 6.984, 7.856], [2.735, 1.371, 8.875], [4.737, 2.748, 0.519], [3.335, 8.77, 8.604], [0.306, 3.3, 2.504], [3.328, 2.636, 3.65], [1.415, 3.701, 8.353], [5.111, 0.425, 7.3], [3.616, 6.821, 7.009], [6.95, 8.819, 1.527], [9.142, 3.828, 9.371], [6.039, 5.543, 6.36], [9.189, 2.067, 4.252], [1.364, 0.79, 4.596], [0.829, 3.546, 5.086], [0.464, 4.943, 0.358], [2.791, 4.44, 1.64], [7.294, 0.983, 0.909], [5.457, 2.798, 5.53], [0.329, 8.057, 6.788], [5.73, 7.547, 9.379], [0.45, 2.024, 10.474], [4.514, 3.427, 8.061], [5.337, 0.058, 9.853], [1.978, 9.934, 0.233], [2.357, 6.981, 0.29], [0.538, 8.722, 3.954], [8.286, 7.346, 5.239], [8.084, 1.183, 8.873], [2.421, 1.527, 1.443]], "O": [[9.069, 4.92, 3.991], [0.948, 5.943, 2.886], [6.41, 4.504, 9.602], [10.41, 0.629, 2.37], [6.001, 8.093, 6.905], [7.305, 0.223, 3.564], [3.881, 5.113, 9.861], [0.213, 6.872, 9.028], [2.738, 9.172, 5.684], [4.994, 0.114, 4.675], [8.932, 7.347, 2.675], [7.182, 0.865, 6.059], [4.698, 7.439, 4.603], [6.714, 6.112, 3.474], [9.328, 10.272, 4.964], [10.44, 7.639, 0.963], [7.222, 3.293, 7.451], [4.938, 6.06, 1.515], [9.193, 9.636, 0.509], [4.048, 8.77, 0.888], [7.582, 9.366, 9.179], [5.109, 0.42, 1.917], [8.164, 7.042, 10.489], [3.071, 9.531, 3.289], [2.788, 2.348, 6.336], [10.114, 5.4, 6.848], [5.438, 3.908, 2.971], [9.69, 2.523, 7.107], [3.896, 4.941, 4.923], [7.446, 4.79, 1.459]], "Si": [[8.243, 6.343, 3.878], [6.771, 10.396, 2.126], [7.165, 6.907, 6.503], [8.106, 0.901, 4.783], [5.619, 1.275, 0.477], [2.835, 2.805, 7.925], [7.414, 7.68, 9.13], [4.706, 7.697, 8.007], [4.933, 3.909, 9.658], [2.815, 8.559, 10.289], [4.529, 6.229, 5.683], [3.512, 5.735, 0.759], [5.505, 1.085, 5.85], [8.591, 8.176, 1.149], [0.297, 3.631, 9.694], [6.129, 5.215, 2.269], [4.563, 3.582, 4.323], [0.709, 6.566, 10.492], [1.831, 9.678, 4.383], [9.994, 6.803, 7.577], [2.067, 2.387, 4.871], [8.265, 0.195, 10.229], [1.872, 1.031, 10.249], [5.818, 3.835, 6.904], [8.536, 2.697, 8.205], [1.125, 4.676, 1.923], [10.322, 0.763, 4.0], [10.022, 3.575, 4.03], [3.46, 2.883, 1.875], [0.627, 1.886, 1.644]]}}, "run_times": ["melt and quench on the learned potential PET-MAD-S 1.6 (with VASP's single points, to correct its pressure), 6 runs (98 to 103 atoms): 5,705 to 6,032 s each on 4 vCPUs (AMD EPYC).", "r²SCAN+rVV10 relaxation in VASP, 6 runs (98 to 103 atoms): 199 to 409 s each on 16 vCPUs (AMD EPYC, Intel Xeon).", "r²SCAN response to a field in VASP, 4 runs (100 to 103 atoms): 661 to 1,029 s each on 16 vCPUs (AMD EPYC).", "r²SCAN+rVV10 force constants in VASP, 4 runs (100 to 103 atoms): 535 to 677 s each on 16 vCPUs (AMD EPYC).", "r²SCAN+rVV10 elastic constants in VASP, 6 runs (98 to 103 atoms): 581 to 805 s each on 16 vCPUs (AMD EPYC).", "HSE06 levels in VASP, 4 runs (100 to 103 atoms): 94 to 115 s each on 16 vCPUs (AMD EPYC, Intel Xeon).", "r²SCAN optical spectrum in VASP, 4 runs (100 to 103 atoms): 348 to 487 s each on 16 vCPUs (AMD EPYC, Intel Xeon)."]}